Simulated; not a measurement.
{"formula": "Mg3Au4Al4", "space_group": "Immm", "property": "electric field gradients and quadrupole couplings", "method": {"name": "r²SCAN", "program": "dft", "known_error": "These runs use's own PAW data, which differ from the ground state's."}, "notes": ["The gradients are for atoms at rest. Vzz is the tensor's principal value of largest size. A coupling is the size of eQVzz/h, for the isotope's tabulated quadrupole moment Q (Stone, IAEA, INDC(NDS)-0833, 2021). A site's number counts its element's sites in the structure's order.", "Spin–orbit coupling is left out, which can move the gradients at and beside Au. In our tests it moved some heavy elements' by next to nothing, and Bi's in Bi₂Se₃ by over half."], "caution": "Some of these results are doubtful; see the notes after them.", "structure": {"cell": {"a": 4.002, "b": 7.56, "c": 13.406}, "sites": [["Mg", "2a", 0, 0, 0], ["Mg", "4j", 0.5, 0, 0.3883], ["Au", "4h", 0, 0.2029, 0.5], ["Au", "4i", 0, 0, 0.232], ["Al", "8l", 0, 0.3079, 0.3223]], "relaxed_in": "r²SCAN", "starting_structure": "a calculated one from the Alexandria database"}, "values": {"sites": {"Mg1": {"Vzz_1e21_V_per_m2": 0.45, "asymmetry": 0.49, "isotope": "25Mg", "quadrupole_coupling_size_MHz": 2.18, "highest_NQR_line_MHz": 0.628}, "Mg2": {"Vzz_1e21_V_per_m2": 1.3, "asymmetry": 0.09, "isotope": "25Mg", "quadrupole_coupling_size_MHz": 6.24, "highest_NQR_line_MHz": 1.87}, "Au1": {"Vzz_1e21_V_per_m2": -18.8, "asymmetry": 0.89, "Vzz_axis": "along c", "isotope": "197Au", "quadrupole_coupling_size_MHz": 249, "highest_NQR_line_MHz": 140}, "Au2": {"Vzz_1e21_V_per_m2": 27.6, "asymmetry": 0.05, "Vzz_axis": "along c", "isotope": "197Au", "quadrupole_coupling_size_MHz": 365, "highest_NQR_line_MHz": 182}, "Al": {"Vzz_1e21_V_per_m2": -1.06, "asymmetry": 0.64, "isotope": "27Al", "quadrupole_coupling_size_MHz": 3.77, "highest_NQR_line_MHz": 1.06}}}, "ground_state": {"method": "r²SCAN", "program": "dft", "energy_above_hull_meV_per_atom": 66, "magnetic_order": "none"}, "notes_on_the_results": {"notes": ["By Löwdin's projections in the DFT code, Au1's d orbitals hold 9.73 electrons, and dxy + dx²−y² − (dxz + dyz)/2 − dz² is +0.09, with z along the axis of Vzz; Au2's d orbitals hold 9.59 electrons, and dxy + dx²−y² − (dxz + dyz)/2 − dz² is −0.09, with z along the axis of Vzz. These counts move charge from anions to cations, so they compare only between sites with like neighbours, and to about 0.03 electron. A positive imbalance makes Vzz more positive, but uneven p orbitals, which aren't counted, often outweigh it.", "The gradient at Au1 and Au2 is less sure than the known error says. Those of linear gold(I) were 11 to 38% too small, and those of square-planar gold(III) up to 1.9 mm/s off, most of all where the measured one is near zero.", "At Mg1, Mg2 and Al, a coarser mesh of k-points may change the gradient by up to a quarter, or by 0.04 × 10²¹ V/m² where it is small.", "Where the asymmetry is near 1, Vzz's sign and axis say little."]}, "run_times": {"this_property": ["r²SCAN single point with electric field gradients (11 atoms, 1,024 k-points): 54 s on 4 vCPUs (Intel Xeon).", "r²SCAN single point with electric field gradients on a coarser k-mesh as a check (11 atoms, 480 k-points): 55 s on 4 vCPUs (Intel Xeon).", "r²SCAN single point (11 atoms, 540 k-points): 13 s on 16 vCPUs (AMD EPYC).", "Together these used 11 vCPU-minutes."]}}